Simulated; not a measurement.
{"formula": "TiAu", "space_group": "P4/nmm", "property": "lattice thermal conductivity", "of": {"temperature_K": 600}, "method": {"name": "the phonons' Boltzmann equation with three-phonon, four-phonon and isotope scattering but none by electrons, and wave-like tunnelling between branches, on forces from r²SCAN", "program": "The DFT code, phono3py 4.13 and FourPhonon 1.3, with our own scripts for the force constants", "known_error": "In our test on six metals, against the lattice's part in published calculations that have the electrons' scattering, three came within 15% and three were about 2 to 4 times too high, and four carbides and nitrides that we checked for their high values were 4 to 9 times too high."}, "notes": ["The conductivity is a mean over directions, for the perfect lattice as it is at 0 K, whether or not that survives to this temperature.", "The force constants were fitted to the forces in 96 randomly displaced supercells, without the long-range forces of Born charges, which need a gap.", "In r²SCAN the crystal has no gap, or one of under 0.1 eV. Heat that electrons carry, which is most of a good metal's, is left out, and so is their scattering of phonons. In our test, InAs, InSb and black phosphorus, whose calculated gaps are under 0.1 eV, came within 13% of their measured conductivities. Cu, TiC and θ-TaN came within 15% of the lattice's part in published calculations that have that scattering, but W was 4 times as high. Al was about 2 to 3.5 times as high as published even without it. TiN, HfN, TaC and NbC, which were checked for their high values, were 4 to 9 times as high as published lattice parts.", "The strongest bonds set the cubic forces' share, which says little of a loosely held atom.", "The carriers' medians are weighted by the heat that each mode carries, and that of the free path needn't be the product of the other two. These medians follow whichever modes still carry the heat, so more scattering can raise them.", "Branches are counted from the lowest at each wavevector.", "The phonons' mesh has 3,971 wavevectors, and a listed mode's share of the heat is that of all its equivalent wavevectors together. The modes nearest Γ also stand for the longer waves that the mesh misses, so their shares, and those of the lowest frequencies, depend on the mesh. The four-phonon rates are sampled at random, so the lifetime and share of a mode that is scattered mostly that way can be far off.", "Tunnelling between branches is in the conductivity, and is left out of the shares of the heat and of the medians.", "The grains' walls are taken to scatter every phonon. The values by axis within one grain have the bulk crystal's tunnelling.", "The heat capacity and the diffusivity too are the vibrations' alone.", "The supercells' electrons are smeared by 0.2 eV, which weakens any anomaly that comes from the Fermi surface.", "Wavevectors q are in the reciprocal axes of the conventional cell.", "The values leave out spin–orbit coupling.", "The remaining notes are on the crystal's structure and ground state.", "A real form can lie above another if it is made at high pressure or temperature. DFT can also misrank two forms, as r²SCAN puts rutile above anatase, and hcp Co above bcc."], "caution": "Some of these results are doubtful; see the notes after them.", "structure": {"origin_choice": 2, "cell": {"a": 3.326, "c": 6.085}, "sites": [["Ti", "2c", 0.25, 0.25, 0.136], ["Au", "2c", 0.25, 0.25, 0.6395]], "relaxed_in": "r²SCAN", "starting_structure": "a calculated one from the Materials Project"}, "values": {"conductivity_W_per_m_K": 4.9, "conductivity_by_axis_W_per_m_K": {"a": 5.3, "b": 5.3, "c": 4.0}, "isotopically_pure_conductivity_W_per_m_K": 4.9, "conductivity_in_100_nm_grains_W_per_m_K": 3.4, "conductivity_by_axis_within_one_100_nm_grain_W_per_m_K": {"a": 3.9, "b": 3.9, "c": 2.6}, "frequency_below_which_heat_is_carried_in_100_nm_grains_cm-1": {"50%": 62, "90%": 219}, "percent_of_heat_by_the_lowest_three_branches_in_100_nm_grains": 76, "lattice_thermal_diffusivity_mm2_per_s": 2.0, "isochoric_heat_capacity_MJ_per_m3_K": 2.42, "heat_carriers": {"median_free_path_nm": 27, "median_speed_km_per_s": 2.0, "median_lifetime_ps": 13, "percent_of_heat_capacity_that_carries_half_the_heat": 1.8}, "frequency_below_which_heat_is_carried_cm-1": {"50%": 55, "90%": 201}, "percent_of_heat_by_frequency_cm-1": {"0 to 25": 16, "25 to 50": 26, "50 to 75": 38, "75 to 100": 6, "100 to 125": 3, "125 to 150": 0, "150 to 175": 0, "175 to 200": 1, "200 to 225": 4, "225 to 250": 5, "over 250": 1}, "percent_of_heat_by_branch": {"1": 32, "2": 19, "3": 31, "4": 2, "5": 3, "6": 1, "7 to 12": 11}, "modes_that_carry_the_most_heat": [{"branch": 3, "at": "q = (1/19, 0, 0)", "equivalent_wavevectors": 4, "frequency_cm-1": 21, "speed_km_per_s": 4.0, "lifetime_ps": 140, "percent_of_heat": 5.3}, {"branch": 3, "at": "q = (0, 0, 1/11)", "equivalent_wavevectors": 2, "frequency_cm-1": 20, "speed_km_per_s": 4.0, "lifetime_ps": 170, "percent_of_heat": 3.1}, {"branch": 3, "at": "q = (1/19, 0, 1/11)", "equivalent_wavevectors": 8, "frequency_cm-1": 33, "speed_km_per_s": 4.4, "lifetime_ps": 28, "percent_of_heat": 2.2}, {"branch": 1, "at": "q = (1/19, 1/19, 0)", "equivalent_wavevectors": 4, "frequency_cm-1": 14, "speed_km_per_s": 1.8, "lifetime_ps": 340, "percent_of_heat": 2.2}, {"branch": 1, "at": "q = (1/19, 0, 1/11)", "equivalent_wavevectors": 8, "frequency_cm-1": 13, "speed_km_per_s": 1.8, "lifetime_ps": 140, "percent_of_heat": 1.7}, {"branch": 3, "at": "q = (2/19, 1/19, 1/11)", "equivalent_wavevectors": 16, "frequency_cm-1": 56, "speed_km_per_s": 3.8, "lifetime_ps": 18, "percent_of_heat": 1.5}, {"branch": 3, "at": "q = (1/19, 1/19, 1/11)", "equivalent_wavevectors": 8, "frequency_cm-1": 42, "speed_km_per_s": 4.4, "lifetime_ps": 16, "percent_of_heat": 1.1}, {"branch": 3, "at": "q = (2/19, 0, 1/11)", "equivalent_wavevectors": 8, "frequency_cm-1": 50, "speed_km_per_s": 3.9, "lifetime_ps": 22, "percent_of_heat": 1.1}], "heat_capacity_weighted_anharmonic_linewidth_percent_of_frequency": 1.8, "cubic_forces_at_classical_thermal_displacements_percent_of_harmonic": 21, "four_phonon_percent_of_heat_carrying_phonons_scattering": 22, "tunnelling_percent_of_conductivity": 1}, "ground_state": {"method": "r²SCAN", "program": "dft", "energy_above_hull_meV_per_atom": 6, "magnetic_order": "none"}, "notes_on_the_results": {"notes": ["Its phonons live so long that scattering by electrons, which is left out, may well dominate. So the conductivity may be several times too high, and fall too fast with temperature.", "The conductivity would be 42% higher without four-phonon scattering, and 1% higher in the relaxation-time approximation.", "Our own correction for the longest sound waves, which phono3py's mesh samples poorly, gives 8% of the conductivity.", "By the fitted force constants, the lowest optical mode at Γ is 100 cm⁻¹, moving the atoms mostly perpendicular to c, with 97% of its kinetic energy on Au; and the lowest mode of the waves that double the cell, at M, is 54 cm⁻¹, moving the atoms mostly perpendicular to c, with 93% of its kinetic energy on Au.", "A separate calculation of its harmonic spectrum, by frozen waves, found no imaginary mode at its own wavevectors.", "The remaining notes are on the crystal's structure and ground state.", "The crystal lies 6 meV per atom above another structure of this formula, one from the Materials Project in space group Pmma."]}, "run_times": {"this_property": ["Drawing of randomly displaced supercells: 1 s on 4 vCPUs (AMD EPYC).", "r²SCAN single point, 90 runs: from 12 s (16 atoms, 72 k-points) to 66 s (28 atoms, 64 k-points) on 16 vCPUs, summing to 41 min.", "r²SCAN single point, 10 runs (16 atoms, 4×4×4 k-mesh): 30 to 38 s each on 4 vCPUs (AMD EPYC), summing to 5.6 min.", "phono3py and FourPhonon, phonon Boltzmann transport with three-phonon scattering and randomly sampled four-phonon processes, after a fit of force constants to given forces (4 atoms, 3,971 three-phonon q-points): 2.9 min on 16 vCPUs (AMD EPYC).", "Together these used 12 vCPU-hours."]}}